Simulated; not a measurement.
{"formula": "K2Mo2O5(C2O4)2·2H2O", "space_group": "P2_1/c", "property": "electronic permittivity and Born charges", "method": {"name": "HSE06 perturbation theory, with the ions held, on the structure from r²SCAN+U+rVV10 (U = 2.7 eV on Mo)", "program": "dft", "known_error": "In our tests of HSE06 on 19 crystals without moments, the electronic permittivity was typically 2% from the measured one, and at worst 35% too low, but no tested crystal was molecular or hydrogen-bonded."}, "notes": ["The indices and the reflectance, at normal incidence, hold well below the gap and above the vibrations, and the polarisability is by Clausius and Mossotti's relation. A single permittivity is a mean over directions, and the single index and the reflectance follow from the mean electronic permittivity. The principal indices are listed lowest first, and the birefringence is their spread.", "Tensors have x along a and y in the plane of a and b, and a Born tensor is that of the atom at its site's listed position, with a row for each direction of the field. An element's sites are numbered in the structure's order.", "The structure's stability wasn't tested in HSE06.", "The remaining notes are on the crystal's structure and ground state.", "In our tests on oxides, the gap in r²SCAN with a U missed measured ones by 0.5 eV on average, and was about as often too wide as too narrow."], "structure": {"cell": {"a": 7.388, "b": 14.159, "c": 6.459, "beta": 93.45}, "sites": [["K", "4e", 0.1889, 0.1365, 0.3526], ["Mo", "4e", 0.1029, 0.6083, 0.6274], ["H", "4e", 0.2606, 0.68, 0.2641], ["H", "4e", 0.2799, 0.5664, 0.2543], ["C", "4e", 0.4694, 0.6779, 0.7653], ["C", "4e", 0.4927, 0.5694, 0.754], ["O", "2a", 0, 0, 0], ["O", "4e", 0.0401, 0.198, 0.9515], ["O", "4e", 0.0621, 0.5878, 0.8794], ["O", "4e", 0.213, 0.6199, 0.3129], ["O", "4e", 0.3096, 0.7061, 0.6948], ["O", "4e", 0.3547, 0.5263, 0.6722], ["O", "4e", 0.3641, 0.0341, 0.6758], ["O", "4e", 0.4108, 0.2298, 0.6647]], "relaxed_in": "r²SCAN+U+rVV10 (U = 2.7 eV on Mo)", "starting_structure": "a measured one from the Crystallography Open Database"}, "values": {"electronic_permittivity": 2.69, "refractive_index": 1.64, "principal_refractive_indices": [1.521, 1.67, 1.726], "birefringence": 0.205, "reflectance_below_the_gap": 0.059, "electronic_polarisability_Å3_per_formula_unit": 29.0, "electronic_permittivity_tensor": [[2.79, 0, 0.3], [0, 2.79, 0], [0.3, 0, 2.5]], "born_charges_e": [{"site": "K", "mean": 1.32, "tensor": [[1.35, -0.04, 0.1], [-0.02, 1.3, 0.08], [0.05, 0.03, 1.32]]}, {"site": "Mo", "mean": 4.96, "tensor": [[4.55, 0.68, 0.83], [0.83, 5.47, 0.55], [1.01, 0.34, 4.86]]}, {"site": "H1", "mean": 0.66, "tensor": [[0.25, 0.21, 0.02], [0.28, 1.29, -0.31], [-0.06, -0.38, 0.44]]}, {"site": "H2", "mean": 0.73, "tensor": [[0.69, -0.74, -0.2], [-0.45, 1.04, 0.33], [-0.06, 0.23, 0.45]]}, {"site": "C1", "mean": 1.52, "tensor": [[2.58, -0.05, 0.94], [0.55, 1.1, 0.33], [0.88, 0.08, 0.87]]}, {"site": "C2", "mean": 1.57, "tensor": [[2.74, 0.03, 1.14], [-0.37, 1.05, -0.11], [0.95, 0.05, 0.92]]}, {"site": "O1", "mean": -2.51, "tensor": [[-1.49, 1.94, -1.03], [1.69, -4.31, 2.0], [-0.93, 2.05, -1.72]]}, {"site": "O2", "mean": -1.34, "tensor": [[-1.24, -0.78, -0.43], [-0.8, -1.91, -0.45], [-0.49, -0.5, -0.87]]}, {"site": "O3", "mean": -1.27, "tensor": [[-0.79, -0.17, 0.24], [-0.12, -0.7, 0.03], [0.26, 0.28, -2.33]]}, {"site": "O4", "mean": -1.32, "tensor": [[-0.98, 0.18, 0.34], [-0.05, -1.5, 0.14], [0.27, 0.1, -1.48]]}, {"site": "O5", "mean": -1.56, "tensor": [[-2.42, 0.04, -0.71], [-0.6, -1.48, -0.36], [-0.73, -0.21, -0.78]]}, {"site": "O6", "mean": -1.44, "tensor": [[-2.42, -0.14, -0.75], [0.17, -1.06, 0], [-0.76, -0.1, -0.83]]}, {"site": "O7", "mean": -1.36, "tensor": [[-1.97, -0.92, -0.53], [-0.54, -1.2, -0.01], [-0.44, -0.15, -0.89]]}, {"site": "O8", "mean": -1.21, "tensor": [[-1.58, 0.65, -0.49], [0.49, -1.23, 0.28], [-0.42, 0.3, -0.82]]}]}, "ground_state": {"method": "r²SCAN+U+rVV10", "program": "dft", "energy_above_hull_meV_per_atom": 94, "magnetic_order": "none"}, "run_times": {"this_property": ["HSE06 single point (54 atoms, 4 k-points): 22 s on 16 vCPUs (Intel Xeon).", "HSE06 DFPT permittivity and Born charges with their ground state (54 atoms, 4 k-points, further k-points of its own for the field's response): 6.2 min on 16 vCPUs (Intel Xeon).", "Together these used 1.8 vCPU-hours."]}}